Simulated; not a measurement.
{"formula": "La6CO2N3", "space_group": "C2/m", "property": "plasma frequency and Fermi velocity", "method": {"name": "r²SCAN", "program": "The DFT code and BoltzTraP2 26.3.1", "known_error": "In our tests on 28 metals, its plasma frequencies missed the measured ones by 13% in the median and were mostly too high, most of all in the magnets Fe and FeSn, at 1.7 and 2.6 times the measured."}, "notes": ["BoltzTraP2 interpolated the bands from 282 irreducible k-points. The sums over the Fermi surface are at 300 K, without spin–orbit coupling. The plasma frequency is Drude's, unscreened. All electrons are taken to have one mean free path λ, which isn't calculated. Correlations that make electrons heavier are left out."], "structure": {"cell": {"a": 6.47, "b": 11.217, "c": 6.495, "beta": 109.45}, "sites": [["La", "4i", 0.2476, 0, 0.7451], ["La", "8j", 0.2497, 0.3339, 0.7456], ["C", "2a", 0, 0, 0], ["O", "4g", 0, 0.3321, 0], ["N", "2d", 0, 0.5, 0.5], ["N", "4h", 0, 0.1629, 0.5]], "relaxed_in": "r²SCAN", "starting_structure": "a calculated one from the Alexandria database"}, "values": {"plasma_frequency_eV": 3.02, "rms_fermi_velocity_1e5_m_per_s": 5.98, "resistivity_times_mean_free_path_1e-16_ohm_m2": 32.9, "lowest_plasma_frequency_eV": 2.83, "highest_plasma_frequency_eV": 3.29, "resistivity_times_mean_free_path_along_best_axis_1e-16_ohm_m2": 28.3, "resistivity_times_mean_free_path_along_worst_axis_1e-16_ohm_m2": 36.7}, "ground_state": {"method": "r²SCAN", "program": "dft", "energy_above_hull_meV_per_atom": 30, "magnetic_order": "none"}, "notes_on_the_results": {"notes": ["The plasma frequency is 3.29 eV at 9° from [101], 2.92 at 8° from [10−1] and 2.83 along b, with a root mean square of 3.02. On their own k-mesh, these sums have 0.18 states per eV and atom at the Fermi level.", "The resistivity times λ is 28.3 × 10⁻¹⁶ Ω m² at 9° from [101], 34.8 at 9° from [10−1] and 36.7 along b, with a harmonic mean of 32.9."]}, "run_times": {"this_property": ["r²SCAN single point with band energies, 3 runs (12 atoms, 6×6×6 k-mesh): from 14 s (bands at 100 k-points) to 21 s (bands at 320 k-points) on 16 vCPUs (AMD EPYC), summing to 53 s.", "BoltzTraP2, band interpolation and Boltzmann transport, 2 runs (12 atoms, 3 bands): 5 s (100 irreducible k-points) and 5 s (282 irreducible k-points) on 4 vCPUs (AMD EPYC).", "Together these used 15 vCPU-minutes."]}}